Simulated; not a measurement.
{"series": "A film of a wurtzite-type crystal (0001), 8 cation planes thick, at the polar bulk's lattice, between Ir(110) electrodes", "what_changes": "the film", "about": "These values are gathered from the members' own records, and the series may have further members that aren't given here. A pair of members is compared in the methods that have both. The methods disagree on it if two put it in opposite orders, each by more than any stated margin, and it's otherwise too close to tell if one is within that margin. Signs are counted likewise. A percentage is null where the mean size is within the margin. Agreement between methods doesn't show that they're right.", "quantities": [{"quantity": "the electron barrier at the top electrode, with the polarisation pointing towards it, with HSE06's band edges, in eV", "methods_and_checks": ["Each is a shorted, periodic stack at 0 K, relaxed in r²SCAN+rVV10 in VASP from one domain, with interfaces that the learned potential PET-MAD proposed. The other methods are single points on that structure. The electrodes are strained onto the film, by amounts and in cells that can differ between members. An alloy is one ordered arrangement. A stack with an electrode of pure Fe, Co or Ni has collinear spin, and any other has no spin, even if it's magnetic. A barrier is the distance from the Fermi level to the film's band edge, extrapolated to its outermost cations along the straight line of the electrostatic potential at its middle's atoms, whose slope is the field. In a polar (001) fluorite that line is fitted with a tail from each face, which falls to 31% a plane, so its field is the one that the middle would have without the faces' distortions. The values with HSE06's edges are r²SCAN+rVV10's, moved by HSE06's shift of the edge in the film's bulk, so for one bulk their changes are r²SCAN+rVV10's own. These ideal interfaces miss our marks against measured ones, which are rough, oxidised and full of defects. Our 52 barriers with HSE06's edges are a mean of 0.6 eV (28%) off, counting three that we couldn't calculate as wholly wrong, and their changes between electrodes 0.47 eV (94%), with 71% of signs right. In GaN the Fermi level always came out too near the valence band, by up to 1.2 eV. In our own tests, HSE06 in the whole stack differed from its edges alone by a mean of 0.15 eV, and by up to 0.7 (25%). An electrode twice as thick moved two stacks' barriers by up to 0.07 eV (3%), and Quantum ESPRESSO matched VASP's PBEsol barriers to a mean of 0.01 eV (under 1%). Faces of nearly the same energy can have very different barriers, and the search can miss a lower one. Between HfO₂, Hf₀.₅Zr₀.₅O₂ and ZrO₂ on one electrode, beyond the usual shift between those films, 30% of the barriers differed by over 0.25 eV (14% of their mean), and the worst by 2.5 eV, which can reverse the change on switching. So such a difference may come from the face that was found, and not from the film or electrode."], "members": [{"member": "AlN", "note": "Its cell has 42 Å², with an electrode strained by up to 1%.", "HSE06's edges on r²SCAN+rVV10's line-up": 2.89}, {"member": "Al₀.₆₇Sc₀.₃₃N", "note": "Its cell has 83 Å², with an electrode strained by up to 4%.", "HSE06's edges on r²SCAN+rVV10's line-up": 1.51}]}, {"quantity": "the electron barrier at the top electrode, with the polarisation pointing towards it, in eV", "methods_and_checks": ["Each is a shorted, periodic stack at 0 K, relaxed in r²SCAN+rVV10 in VASP from one domain, with interfaces that the learned potential PET-MAD proposed. The other methods are single points on that structure. The electrodes are strained onto the film, by amounts and in cells that can differ between members. An alloy is one ordered arrangement. A stack with an electrode of pure Fe, Co or Ni has collinear spin, and any other has no spin, even if it's magnetic. A barrier is the distance from the Fermi level to the film's band edge, extrapolated to its outermost cations along the straight line of the electrostatic potential at its middle's atoms, whose slope is the field. In a polar (001) fluorite that line is fitted with a tail from each face, which falls to 31% a plane, so its field is the one that the middle would have without the faces' distortions. These ideal interfaces miss our marks against measured ones, which are rough, oxidised and full of defects. Our 52 barriers with HSE06's edges are a mean of 0.6 eV (28%) off, counting three that we couldn't calculate as wholly wrong, and their changes between electrodes 0.47 eV (94%), with 71% of signs right. In GaN the Fermi level always came out too near the valence band, by up to 1.2 eV. In our own tests, HSE06 in the whole stack differed from its edges alone by a mean of 0.15 eV, and by up to 0.7 (25%). An electrode twice as thick moved two stacks' barriers by up to 0.07 eV (3%), and Quantum ESPRESSO matched VASP's PBEsol barriers to a mean of 0.01 eV (under 1%). Faces of nearly the same energy can have very different barriers, and the search can miss a lower one. Between HfO₂, Hf₀.₅Zr₀.₅O₂ and ZrO₂ on one electrode, beyond the usual shift between those films, 30% of the barriers differed by over 0.25 eV (14% of their mean), and the worst by 2.5 eV, which can reverse the change on switching. So such a difference may come from the face that was found, and not from the film or electrode."], "members": [{"member": "AlN", "note": "Its cell has 42 Å², with an electrode strained by up to 1%.", "r²SCAN+rVV10": 2.8, "PBEsol": 2.33, "LDA": 2.42, "RPBE": 2.41, "TASK": 3.65}, {"member": "Al₀.₆₇Sc₀.₃₃N", "note": "Its cell has 83 Å², with an electrode strained by up to 4%.", "r²SCAN+rVV10": 1.17, "PBEsol": 0.91, "LDA": 0.87, "RPBE": 1.0, "TASK": 1.59}], "agreement": {"margin": 0.05, "all methods": {"on_each_member's_sign": {"agree": 2, "disagree": 0}, "on_each_pair's_order": {"agree": 1, "disagree": 0}}, "PBEsol against r²SCAN+rVV10": {"on_each_member's_sign": {"agree": 2, "disagree": 0}, "on_each_pair's_order": {"agree": 1, "disagree": 0}, "mean_difference": -0.365, "mean_absolute_difference_as_percent_of_the_mean_size": 18.4, "mean_absolute_difference_in_changes_between_members_as_percent_of_their_mean_size": 12.9}, "LDA against r²SCAN+rVV10": {"on_each_member's_sign": {"agree": 2, "disagree": 0}, "on_each_pair's_order": {"agree": 1, "disagree": 0}, "mean_difference": -0.34, "mean_absolute_difference_as_percent_of_the_mean_size": 17.1, "mean_absolute_difference_in_changes_between_members_as_percent_of_their_mean_size": 4.9}, "RPBE against r²SCAN+rVV10": {"on_each_member's_sign": {"agree": 2, "disagree": 0}, "on_each_pair's_order": {"agree": 1, "disagree": 0}, "mean_difference": -0.28, "mean_absolute_difference_as_percent_of_the_mean_size": 14.1, "mean_absolute_difference_in_changes_between_members_as_percent_of_their_mean_size": 13.5}, "TASK against r²SCAN+rVV10": {"on_each_member's_sign": {"agree": 2, "disagree": 0}, "on_each_pair's_order": {"agree": 1, "disagree": 0}, "mean_difference": 0.635, "mean_absolute_difference_as_percent_of_the_mean_size": 32.0, "mean_absolute_difference_in_changes_between_members_as_percent_of_their_mean_size": 26.4}}}, {"quantity": "the electron barrier at the top electrode, with the polarisation pointing away from it, with HSE06's band edges, in eV", "methods_and_checks": ["Each is a shorted, periodic stack at 0 K, relaxed in r²SCAN+rVV10 in VASP from one domain, with interfaces that the learned potential PET-MAD proposed. The other methods are single points on that structure. The electrodes are strained onto the film, by amounts and in cells that can differ between members. An alloy is one ordered arrangement. A stack with an electrode of pure Fe, Co or Ni has collinear spin, and any other has no spin, even if it's magnetic. A barrier is the distance from the Fermi level to the film's band edge, extrapolated to its outermost cations along the straight line of the electrostatic potential at its middle's atoms, whose slope is the field. In a polar (001) fluorite that line is fitted with a tail from each face, which falls to 31% a plane, so its field is the one that the middle would have without the faces' distortions. The values with HSE06's edges are r²SCAN+rVV10's, moved by HSE06's shift of the edge in the film's bulk, so for one bulk their changes are r²SCAN+rVV10's own. These ideal interfaces miss our marks against measured ones, which are rough, oxidised and full of defects. Our 52 barriers with HSE06's edges are a mean of 0.6 eV (28%) off, counting three that we couldn't calculate as wholly wrong, and their changes between electrodes 0.47 eV (94%), with 71% of signs right. In GaN the Fermi level always came out too near the valence band, by up to 1.2 eV. In our own tests, HSE06 in the whole stack differed from its edges alone by a mean of 0.15 eV, and by up to 0.7 (25%). An electrode twice as thick moved two stacks' barriers by up to 0.07 eV (3%), and Quantum ESPRESSO matched VASP's PBEsol barriers to a mean of 0.01 eV (under 1%). Faces of nearly the same energy can have very different barriers, and the search can miss a lower one. Between HfO₂, Hf₀.₅Zr₀.₅O₂ and ZrO₂ on one electrode, beyond the usual shift between those films, 30% of the barriers differed by over 0.25 eV (14% of their mean), and the worst by 2.5 eV, which can reverse the change on switching. So such a difference may come from the face that was found, and not from the film or electrode."], "members": [{"member": "AlN", "note": "Its cell has 42 Å², with an electrode strained by up to 1%.", "HSE06's edges on r²SCAN+rVV10's line-up": 3.43}, {"member": "Al₀.₆₇Sc₀.₃₃N", "note": "Its cell has 83 Å², with an electrode strained by up to 4%.", "HSE06's edges on r²SCAN+rVV10's line-up": 2.16}]}, {"quantity": "the electron barrier at the top electrode, with the polarisation pointing away from it, in eV", "methods_and_checks": ["Each is a shorted, periodic stack at 0 K, relaxed in r²SCAN+rVV10 in VASP from one domain, with interfaces that the learned potential PET-MAD proposed. The other methods are single points on that structure. The electrodes are strained onto the film, by amounts and in cells that can differ between members. An alloy is one ordered arrangement. A stack with an electrode of pure Fe, Co or Ni has collinear spin, and any other has no spin, even if it's magnetic. A barrier is the distance from the Fermi level to the film's band edge, extrapolated to its outermost cations along the straight line of the electrostatic potential at its middle's atoms, whose slope is the field. In a polar (001) fluorite that line is fitted with a tail from each face, which falls to 31% a plane, so its field is the one that the middle would have without the faces' distortions. These ideal interfaces miss our marks against measured ones, which are rough, oxidised and full of defects. Our 52 barriers with HSE06's edges are a mean of 0.6 eV (28%) off, counting three that we couldn't calculate as wholly wrong, and their changes between electrodes 0.47 eV (94%), with 71% of signs right. In GaN the Fermi level always came out too near the valence band, by up to 1.2 eV. In our own tests, HSE06 in the whole stack differed from its edges alone by a mean of 0.15 eV, and by up to 0.7 (25%). An electrode twice as thick moved two stacks' barriers by up to 0.07 eV (3%), and Quantum ESPRESSO matched VASP's PBEsol barriers to a mean of 0.01 eV (under 1%). Faces of nearly the same energy can have very different barriers, and the search can miss a lower one. Between HfO₂, Hf₀.₅Zr₀.₅O₂ and ZrO₂ on one electrode, beyond the usual shift between those films, 30% of the barriers differed by over 0.25 eV (14% of their mean), and the worst by 2.5 eV, which can reverse the change on switching. So such a difference may come from the face that was found, and not from the film or electrode."], "members": [{"member": "AlN", "note": "Its cell has 42 Å², with an electrode strained by up to 1%.", "r²SCAN+rVV10": 3.34, "PBEsol": 2.81, "LDA": 2.91, "RPBE": 2.89, "TASK": 4.22}, {"member": "Al₀.₆₇Sc₀.₃₃N", "note": "Its cell has 83 Å², with an electrode strained by up to 4%.", "r²SCAN+rVV10": 1.82, "PBEsol": 1.49, "LDA": 1.45, "RPBE": 1.6, "TASK": 2.29}], "agreement": {"margin": 0.05, "all methods": {"on_each_member's_sign": {"agree": 2, "disagree": 0}, "on_each_pair's_order": {"agree": 1, "disagree": 0}}, "PBEsol against r²SCAN+rVV10": {"on_each_member's_sign": {"agree": 2, "disagree": 0}, "on_each_pair's_order": {"agree": 1, "disagree": 0}, "mean_difference": -0.43, "mean_absolute_difference_as_percent_of_the_mean_size": 16.7, "mean_absolute_difference_in_changes_between_members_as_percent_of_their_mean_size": 13.2}, "LDA against r²SCAN+rVV10": {"on_each_member's_sign": {"agree": 2, "disagree": 0}, "on_each_pair's_order": {"agree": 1, "disagree": 0}, "mean_difference": -0.4, "mean_absolute_difference_as_percent_of_the_mean_size": 15.5, "mean_absolute_difference_in_changes_between_members_as_percent_of_their_mean_size": 3.9}, "RPBE against r²SCAN+rVV10": {"on_each_member's_sign": {"agree": 2, "disagree": 0}, "on_each_pair's_order": {"agree": 1, "disagree": 0}, "mean_difference": -0.335, "mean_absolute_difference_as_percent_of_the_mean_size": 13.0, "mean_absolute_difference_in_changes_between_members_as_percent_of_their_mean_size": 15.1}, "TASK against r²SCAN+rVV10": {"on_each_member's_sign": {"agree": 2, "disagree": 0}, "on_each_pair's_order": {"agree": 1, "disagree": 0}, "mean_difference": 0.675, "mean_absolute_difference_as_percent_of_the_mean_size": 26.2, "mean_absolute_difference_in_changes_between_members_as_percent_of_their_mean_size": 27.0}}}, {"quantity": "the upward polarisation in the film's middle, as a share of the bulk's at the same strain, after relaxing from the upward state", "methods_and_checks": ["Each is a shorted, periodic stack at 0 K, relaxed in r²SCAN+rVV10 in VASP from one domain, with interfaces that the learned potential PET-MAD proposed. The other methods are single points on that structure. The electrodes are strained onto the film, by amounts and in cells that can differ between members. An alloy is one ordered arrangement. A stack with an electrode of pure Fe, Co or Ni has collinear spin, and any other has no spin, even if it's magnetic. The barriers' changes on switching also miss our mark. Eight are a mean of 0.7 eV (130%) from measured ones, which is worse than guessing no change. SrRuO₃'s screening length on BaTiO₃ is 2.1 and 3.4 times two measured ones. An electrode twice as thick moved two stacks' changes by 0.05 eV (14 and 10%). Faces of nearly the same energy can have very different barriers, and the search can miss a lower one. Between HfO₂, Hf₀.₅Zr₀.₅O₂ and ZrO₂ on one electrode, beyond the usual shift between those films, 30% of the barriers differed by over 0.25 eV (14% of their mean), and the worst by 2.5 eV, which can reverse the change on switching. So such a difference may come from the face that was found, and not from the film or electrode."], "members": [{"member": "AlN", "note": "Its cell has 42 Å², with an electrode strained by up to 1%.", "r²SCAN+rVV10": 0.99}, {"member": "Al₀.₆₇Sc₀.₃₃N", "note": "Its cell has 83 Å², with an electrode strained by up to 4%.", "r²SCAN+rVV10": 0.96}]}, {"quantity": "the top electrode's electron barrier with the polarisation pointing away from it, less that with it pointing towards it, in eV", "methods_and_checks": ["Each is a shorted, periodic stack at 0 K, relaxed in r²SCAN+rVV10 in VASP from one domain, with interfaces that the learned potential PET-MAD proposed. The other methods are single points on that structure. The electrodes are strained onto the film, by amounts and in cells that can differ between members. An alloy is one ordered arrangement. A stack with an electrode of pure Fe, Co or Ni has collinear spin, and any other has no spin, even if it's magnetic. A barrier is the distance from the Fermi level to the film's band edge, extrapolated to its outermost cations along the straight line of the electrostatic potential at its middle's atoms, whose slope is the field. In a polar (001) fluorite that line is fitted with a tail from each face, which falls to 31% a plane, so its field is the one that the middle would have without the faces' distortions. A cubic electrode on a perovskite starts from one registry in both polarities, and otherwise each polarity has its own lowest interfaces. A change in their bonding can outweigh the imperfect screening, and reverse the sign. The barriers' changes on switching also miss our mark. Eight are a mean of 0.7 eV (130%) from measured ones, which is worse than guessing no change. SrRuO₃'s screening length on BaTiO₃ is 2.1 and 3.4 times two measured ones. An electrode twice as thick moved two stacks' changes by 0.05 eV (14 and 10%). Faces of nearly the same energy can have very different barriers, and the search can miss a lower one. Between HfO₂, Hf₀.₅Zr₀.₅O₂ and ZrO₂ on one electrode, beyond the usual shift between those films, 30% of the barriers differed by over 0.25 eV (14% of their mean), and the worst by 2.5 eV, which can reverse the change on switching. So such a difference may come from the face that was found, and not from the film or electrode."], "members": [{"member": "AlN", "note": "Its cell has 42 Å², with an electrode strained by up to 1%.", "r²SCAN+rVV10": 0.54, "PBEsol": 0.48, "LDA": 0.49, "RPBE": 0.48, "TASK": 0.58}, {"member": "Al₀.₆₇Sc₀.₃₃N", "note": "Its cell has 83 Å², with an electrode strained by up to 4%.", "r²SCAN+rVV10": 0.65, "PBEsol": 0.58, "LDA": 0.58, "RPBE": 0.6, "TASK": 0.7}], "agreement": {"margin": 0.05, "all methods": {"on_each_member's_sign": {"agree": 2, "disagree": 0}, "on_each_pair's_order": {"agree": 1, "disagree": 0}}, "PBEsol against r²SCAN+rVV10": {"on_each_member's_sign": {"agree": 2, "disagree": 0}, "on_each_pair's_order": {"agree": 1, "disagree": 0}, "mean_difference": -0.065, "mean_absolute_difference_as_percent_of_the_mean_size": 10.9, "mean_absolute_difference_in_changes_between_members_as_percent_of_their_mean_size": 9.1}, "LDA against r²SCAN+rVV10": {"on_each_member's_sign": {"agree": 2, "disagree": 0}, "on_each_pair's_order": {"agree": 1, "disagree": 0}, "mean_difference": -0.06, "mean_absolute_difference_as_percent_of_the_mean_size": 10.1, "mean_absolute_difference_in_changes_between_members_as_percent_of_their_mean_size": 18.2}, "RPBE against r²SCAN+rVV10": {"on_each_member's_sign": {"agree": 2, "disagree": 0}, "on_each_pair's_order": {"agree": 1, "disagree": 0}, "mean_difference": -0.055, "mean_absolute_difference_as_percent_of_the_mean_size": 9.2, "mean_absolute_difference_in_changes_between_members_as_percent_of_their_mean_size": 9.1}, "TASK against r²SCAN+rVV10": {"on_each_member's_sign": {"agree": 2, "disagree": 0}, "on_each_pair's_order": {"agree": 1, "disagree": 0}, "mean_difference": 0.045, "mean_absolute_difference_as_percent_of_the_mean_size": 7.6, "mean_absolute_difference_in_changes_between_members_as_percent_of_their_mean_size": 9.1}}}, {"quantity": "the top electrode's effective screening length, in Å", "methods_and_checks": ["Each is a shorted, periodic stack at 0 K, relaxed in r²SCAN+rVV10 in VASP from one domain, with interfaces that the learned potential PET-MAD proposed. The other methods are single points on that structure. The electrodes are strained onto the film, by amounts and in cells that can differ between members. An alloy is one ordered arrangement. A stack with an electrode of pure Fe, Co or Ni has collinear spin, and any other has no spin, even if it's magnetic. A barrier is the distance from the Fermi level to the film's band edge, extrapolated to its outermost cations along the straight line of the electrostatic potential at its middle's atoms, whose slope is the field. In a polar (001) fluorite that line is fitted with a tail from each face, which falls to 31% a plane, so its field is the one that the middle would have without the faces' distortions. The effective screening length is ε₀ times the barrier's change on switching, over the displacement field's. A cubic electrode on a perovskite starts from one registry in both polarities, and otherwise each polarity has its own lowest interfaces. A change in their bonding can outweigh the imperfect screening, and reverse the sign. The barriers' changes on switching also miss our mark. Eight are a mean of 0.7 eV (130%) from measured ones, which is worse than guessing no change. SrRuO₃'s screening length on BaTiO₃ is 2.1 and 3.4 times two measured ones. An electrode twice as thick moved two stacks' changes by 0.05 eV (14 and 10%). Faces of nearly the same energy can have very different barriers, and the search can miss a lower one. Between HfO₂, Hf₀.₅Zr₀.₅O₂ and ZrO₂ on one electrode, beyond the usual shift between those films, 30% of the barriers differed by over 0.25 eV (14% of their mean), and the worst by 2.5 eV, which can reverse the change on switching. So such a difference may come from the face that was found, and not from the film or electrode."], "members": [{"member": "AlN", "note": "Its cell has 42 Å², with an electrode strained by up to 1%.", "r²SCAN+rVV10": 0.018}, {"member": "Al₀.₆₇Sc₀.₃₃N", "note": "Its cell has 83 Å², with an electrode strained by up to 4%.", "r²SCAN+rVV10": 0.029}]}, {"quantity": "the field along the polarisation, in MV/cm", "methods_and_checks": ["Each is a shorted, periodic stack at 0 K, relaxed in r²SCAN+rVV10 in VASP from one domain, with interfaces that the learned potential PET-MAD proposed. The other methods are single points on that structure. The electrodes are strained onto the film, by amounts and in cells that can differ between members. An alloy is one ordered arrangement. A stack with an electrode of pure Fe, Co or Ni has collinear spin, and any other has no spin, even if it's magnetic. A barrier is the distance from the Fermi level to the film's band edge, extrapolated to its outermost cations along the straight line of the electrostatic potential at its middle's atoms, whose slope is the field. In a polar (001) fluorite that line is fitted with a tail from each face, which falls to 31% a plane, so its field is the one that the middle would have without the faces' distortions. A cubic electrode on a perovskite starts from one registry in both polarities, and otherwise each polarity has its own lowest interfaces. A change in their bonding can outweigh the imperfect screening, and reverse the sign. The barriers' changes on switching also miss our mark. Eight are a mean of 0.7 eV (130%) from measured ones, which is worse than guessing no change. SrRuO₃'s screening length on BaTiO₃ is 2.1 and 3.4 times two measured ones. An electrode twice as thick moved two stacks' changes by 0.05 eV (14 and 10%). Faces of nearly the same energy can have very different barriers, and the search can miss a lower one. Between HfO₂, Hf₀.₅Zr₀.₅O₂ and ZrO₂ on one electrode, beyond the usual shift between those films, 30% of the barriers differed by over 0.25 eV (14% of their mean), and the worst by 2.5 eV, which can reverse the change on switching. So such a difference may come from the face that was found, and not from the film or electrode."], "members": [{"member": "AlN", "note": "Its cell has 42 Å², with an electrode strained by up to 1%.", "r²SCAN+rVV10": -3.09, "PBEsol": -2.73, "LDA": -2.8, "RPBE": -2.76, "TASK": -3.32}, {"member": "Al₀.₆₇Sc₀.₃₃N", "note": "Its cell has 83 Å², with an electrode strained by up to 4%.", "r²SCAN+rVV10": -3.75, "PBEsol": -3.36, "LDA": -3.38, "RPBE": -3.45, "TASK": -4.05}], "agreement": {"margin": 0.3, "all methods": {"on_each_member's_sign": {"agree": 2, "disagree": 0}, "on_each_pair's_order": {"agree": 1, "disagree": 0}}, "PBEsol against r²SCAN+rVV10": {"on_each_member's_sign": {"agree": 2, "disagree": 0}, "on_each_pair's_order": {"agree": 1, "disagree": 0}, "mean_difference": 0.375, "mean_absolute_difference_as_percent_of_the_mean_size": 11.0, "mean_absolute_difference_in_changes_between_members_as_percent_of_their_mean_size": 4.5}, "LDA against r²SCAN+rVV10": {"on_each_member's_sign": {"agree": 2, "disagree": 0}, "on_each_pair's_order": {"agree": 1, "disagree": 0}, "mean_difference": 0.33, "mean_absolute_difference_as_percent_of_the_mean_size": 9.6, "mean_absolute_difference_in_changes_between_members_as_percent_of_their_mean_size": 12.1}, "RPBE against r²SCAN+rVV10": {"on_each_member's_sign": {"agree": 2, "disagree": 0}, "on_each_pair's_order": {"agree": 1, "disagree": 0}, "mean_difference": 0.315, "mean_absolute_difference_as_percent_of_the_mean_size": 9.2, "mean_absolute_difference_in_changes_between_members_as_percent_of_their_mean_size": 4.5}, "TASK against r²SCAN+rVV10": {"on_each_member's_sign": {"agree": 2, "disagree": 0}, "on_each_pair's_order": {"agree": 1, "disagree": 0}, "mean_difference": -0.265, "mean_absolute_difference_as_percent_of_the_mean_size": 7.7, "mean_absolute_difference_in_changes_between_members_as_percent_of_their_mean_size": 10.6}}}]}